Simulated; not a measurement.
{"formula": "BaY2O4", "space_group": "Pnma", "property": "surface energy and band edges", "of": {"face": "(0 0 1)", "termination": "O, with O at 0.70 Å and Ba at 0.82 Å beneath it as cut"}, "method": {"name": "r²SCAN on a slab, with HSE06 for the band edges that are marked so", "program": "dft", "known_error": "In our tests on ten faces, ionisation energies were on average 0.4 eV off in HSE06 and 0.8 in r²SCAN, and up to 1.1 and 1.7 too low (MgO), and seven faces' affinities 0.3 and 0.4 eV off on average, and up to 0.9 and 1.2; the surface energy is untested."}, "notes": ["The band edges are the crystal's own, and leave out the face's states in the gap.", "The cut breaks 16.7 Ba–O (2.92 to 2.93 Å) and 5.6 Y–O (2.29 Å) bonds per nm², for the two new faces together.", "The slab is bare and stoichiometric. A learned potential (PET-OMat) chose its cut and starting positions, from which r²SCAN relaxed it, with its middle held. A reconstruction may have been missed.", "The remaining notes are on the crystal's structure and ground state.", "The gap in r²SCAN is typically 20 to 30% too narrow, by our tests."], "caution": "The crystal's structure or ground state is in some doubt; see the notes after the results.", "structure": {"cell": {"a": 10.412, "b": 3.455, "c": 12.126}, "sites": [["Ba", "4c", 0.2468, 0.25, 0.149], ["Y", "4c", 0.0736, 0.25, 0.3888], ["Y", "4c", 0.078, 0.25, 0.8911], ["O", "4c", 0.0709, 0.25, 0.5742], ["O", "4c", 0.2906, 0.25, 0.8406], ["O", "4c", 0.384, 0.25, 0.5183], ["O", "4c", 0.4814, 0.25, 0.283]], "relaxed_in": "r²SCAN", "starting_structure": "a calculated one from the Materials Project", "slab": {"atoms": 56, "thickness_A": 24.3, "surface_cell": {"a": 3.46, "b": 10.41, "gamma": 90.0}}}, "values": {"surface_energy_J_per_m2": 0.94, "ionisation_energy_eV": 5.09, "electron_affinity_eV": 1.23, "ionisation_energy_hse06_eV": 5.77, "electron_affinity_hse06_eV": 0.93, "gap_at_face_eV": 3.31, "filled_surface_states_above_valence_top_eV": 0.21, "empty_surface_states_below_conduction_bottom_eV": 0.34, "tensile_surface_stress_averaged_over_directions_N_per_m": -0.2, "outer_atoms_move_out_from_slab_middle_A": {"O": -0.25}}, "ground_state": {"method": "r²SCAN", "program": "dft", "energy_above_hull_meV_per_atom": 0, "magnetic_order": "none"}, "notes_on_the_results": {"notes": ["The remaining notes are on the crystal's structure and ground state.", "Learned potentials relaxed some other structures of this formula and put them higher, and DFT didn't calculate them, so one may still be lower."]}, "run_times": {"this_property": ["The learned potential PET-OMat, first guess at the structure, which DFT may not use (28 atoms): 9 s on 4 vCPUs (AMD EPYC).", "The learned potential PET-OMat, screening and relaxations of candidate slabs, 4 runs: from 57 s (at most 128 atoms, 1 face) to 9.9 min (at most 128 atoms, 13 faces) on 16 vCPUs, summing to 15 min.", "r²SCAN relaxation in a fixed cell, 5 runs (cell with vacuum): from 59 s (28 atoms, 10 k-points, 5 steps) to 24 min (112 atoms, 6 k-points, 6 steps) on 16 vCPUs, summing to 55 min.", "r²SCAN single point, 5 runs: from 17 s (28 atoms, 8 k-points, cell with vacuum) to 39 s (28 atoms, 12 k-points, cell with vacuum) on 4 vCPUs (AMD EPYC), summing to 2.1 min.", "r²SCAN single point, 6 runs: from 18 s (56 atoms, 18 k-points) to 5.7 min (84 atoms, 12 k-points, cell with vacuum) on 16 vCPUs, summing to 10 min.", "r²SCAN single point with band energies, 2 runs (cell with vacuum): 1.8 min (56 atoms, 12 k-points, bands at 23 k-points) and 13 min (112 atoms, 6 k-points, bands at 14 k-points) on 16 vCPUs.", "r²SCAN single point with band energies, 2 runs (28 atoms, bands at 1 k-point): 16 s (12 k-points) and 16 s (24 k-points) on 4 vCPUs (AMD EPYC).", "HSE06 single point, 3 runs: from 69 s (28 atoms, 12 k-points) to 11 min (56 atoms, 2 k-points, cell with vacuum) on 16 vCPUs, summing to 19 min.", "Together these used 31 vCPU-hours.", "These runs were for 4 cuts of its faces together."]}}